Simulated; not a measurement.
{"formula": "ScVF7", "space_group": "Cmcm", "property": "dielectric response", "method": {"name": "r²SCAN+U (U = 1 eV on V) finite displacements for the vibrations and the Born charges, by forces and Berry phases, and HSE06 perturbation theory for the electronic permittivity, at 0 K, in its magnetic order and averaged over that order's domains", "program": "dft", "known_error": "In our tests of this method on magnetic insulators in which HSE06 gave a value, most of them with a U, the electronic permittivity was typically 5% from the measured one (12 crystals, whose mean errors reached 10%), and the static one typically 7% (15, many measured at room temperature, whose mean errors reached 21%)."}, "notes": ["Perturbation theory here doesn't take r²SCAN with spin, so the electronic permittivity is HSE06's, on the same structure.", "The indices and the reflectance, at normal incidence, hold well below the gap and above the vibrations, and the polarisability is by Clausius and Mossotti's relation. A single permittivity is a mean over directions, and the single index and the reflectance follow from the mean electronic permittivity. The principal indices are listed lowest first, and the birefringence is their spread.", "Tensors have x along a and y in the plane of a and b, and a Born tensor is that of the atom at its site's listed position, with a row for each direction of the field. An element's sites are numbered in the structure's order.", "The listed frequencies are harmonic, at Γ and transverse, with each degenerate set given once, and a negative one is imaginary. Stability away from Γ wasn't calculated.", "The remaining notes are on the crystal's structure and ground state.", "In our tests on five chlorides and bromides, the gap in r²SCAN with a U was up to 1.5 eV too narrow. We have tested no fluoride, whose gap may be several eV too narrow.", "r²SCAN+U can choose the wrong magnetic order, or give one to a crystal that really has none.", "A U can give moments to a compound with one d electron that really has none, as it does the metal SrVO₃, and VO₂, whose ions really pair."], "values": {"static_permittivity": null, "electronic_permittivity": 2.49, "ionic_permittivity": null, "refractive_index": 1.58, "principal_refractive_indices": [1.561, 1.578, 1.59], "birefringence": 0.029, "reflectance_below_the_gap": 0.05, "electronic_polarisability_Å3_per_formula_unit": 9.05, "static_permittivity_tensor": null, "electronic_permittivity_tensor": [[2.44, 0, 0], [0, 2.53, 0], [0, 0, 2.49]], "born_charges_e": [{"site": "Sc", "mean": 4.36, "tensor": [[4.23, 0, 0], [0, 4.18, 0], [0, 0, 4.68]]}, {"site": "V", "mean": 4.62, "tensor": [[4.54, 0, 0], [0, 4.81, 0], [0, 0, 4.52]]}, {"site": "F1", "mean": -1.29, "tensor": [[-0.75, 0, 0], [0, -1.64, -0.82], [0, -0.8, -1.48]]}, {"site": "F2", "mean": -1.37, "tensor": [[-0.65, 0, 0], [0, -2.83, 0], [0, 0, -0.62]]}, {"site": "F3", "mean": -1.0, "tensor": [[-0.57, 0, 0], [0, -1.89, 0], [0, 0, -0.55]]}, {"site": "F4", "mean": -1.33, "tensor": [[-1.7, -0.17, -1.09], [-0.11, -0.66, -0.11], [-1.13, -0.15, -1.64]]}], "infrared_active_frequencies_cm-1": [76, 107, 132, 187, 189, 202, 213, 225, 248, 251, 266, 280, 306, 330, 347, 395, 428, 478, 506, 529, 618, 635, 706], "permittivity_that_each_adds": null, "other_optical_frequencies_cm-1": [-31, 7, 59, 98, 120, 130, 131, 165, 182, 221, 234, 248, 257, 259, 266, 270, 305, 314, 356, 393, 396, 485, 489, 501, 513, 530, 676, 743], "highest_polar_longitudinal_frequency_cm-1": 802}, "structure": {"cell": {"a": 5.653, "b": 15.289, "c": 5.296}, "sites": [["Sc", "4c", 0, 0.1009, 0.25], ["V", "4c", 0, 0.3652, 0.25], ["F", "4a", 0, 0, 0], ["F", "4c", 0, 0.2466, 0.25], ["F", "4c", 0, 0.4788, 0.25], ["F", "16h", 0.2359, 0.3624, 0.5007]], "relaxed_in": "r²SCAN+U (U = 1 eV on V)", "starting_structure": "a guess, made by putting other elements into another crystal's structure, and relaxing or resizing it with learned potentials"}, "ground_state": {"method": "r²SCAN+U", "program": "dft", "energy_above_hull_meV_per_atom": 0, "magnetic_order": "antiferromagnetic"}, "notes_on_the_results": {"notes": ["The static permittivity is too unsure to count as a result. A vibration at Γ is imaginary, at 31i cm⁻¹, so in r²SCAN+U the crystal would distort, unless zero-point motion or heat holds it. The ions' response holds only at a minimum. Moving the atoms along the vibration at 31i cm⁻¹ would lower the space group to C222_1. As calculated, the static permittivity would be 10.2 along a, 8.77 along b and 11.2 along c, with a mean of 10.1.", "The lowest optical vibration's kinetic energy is 100% F, and the highest one's 63% F and 34% V.", "By site, the lowest vibration's kinetic energy is 96% F4.", "The structure's symmetry forbids piezoelectricity.", "For comparison, the crystal was relaxed again and calculated wholly in PBEsol, with a U of 2.4 eV on V. Its volume there is 0.1% larger. Its gap on the k-mesh is then 1.69 eV. That gives a mean electronic permittivity of 2.83 and a static one of 11.4, with the lowest vibration at 14i cm⁻¹. That relaxation, and any run in PBEsol with phonons or Berry phases, count in this record's times, but not in its values.", "The remaining notes are on the crystal's structure and ground state.", "The crystal's relaxation began in space group P2_1/m with 18 atoms in the primitive cell, and ended within 0.03 Å of the higher symmetry of space group Cmcm."]}, "run_times": {"this_property": ["r²SCAN+U finite-difference Γ-point phonons with their ground state (36 atoms, 45 k-points, spin-polarised): 42 min on 16 vCPUs (AMD EPYC).", "r²SCAN+U single point with Berry-phase polarisation, 55 runs (36 atoms, 4×4×4 k-mesh, spin-polarised): 30 s to 2.1 min each on 16 vCPUs, summing to 56 min.", "HSE06 single point (36 atoms, 12 k-points, spin-polarised): 8.2 min on 16 vCPUs (AMD EPYC).", "HSE06 DFPT permittivity and Born charges with their ground state (36 atoms, 12 k-points, further k-points of its own for the field's response, spin-polarised): 31 min on 32 vCPUs (Intel Xeon).", "PBEsol+U single point, 3 runs (36 atoms, spin-polarised): from 11 s (18 k-points) to 42 s (100 k-points) on 16 vCPUs (AMD EPYC), summing to 65 s.", "PBEsol+U search for the lowest filling of the orbitals (36 atoms, 9 k-points, spin-polarised, light settings): 2.7 min on 4 vCPUs (AMD EPYC).", "PBEsol+U relaxation (36 atoms, 18 k-points, spin-polarised, 6 steps): 20 s on 16 vCPUs (AMD EPYC).", "PBEsol+U single point with band energies, 2 runs (36 atoms, 100 k-points, spin-polarised): 48 s (bands at 95 k-points) and 84 s (bands at 139 k-points) on 16 vCPUs (AMD EPYC).", "PBEsol+U DFPT Γ-point phonons, permittivity and Born charges with their ground state (36 atoms, 45 k-points, further k-points of its own for the field's response, spin-polarised): 22 min on 16 vCPUs (Intel Xeon).", "Together these used 52 vCPU-hours."]}}